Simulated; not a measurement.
{"formula": "LaOS", "space_group": "Cmce", "property": "Seebeck coefficient against doping and temperature", "of": {"carriers": "holes"}, "method": {"name": "Boltzmann equation at a constant relaxation time, on HSE06's bands with spin–orbit coupling, as our own script fitted them to its levels and r²SCAN's", "program": "The DFT code and BoltzTraP2 26.3.1", "known_error": "In our only tests with gaps over 1 eV in r²SCAN, on three oxides and TiCoSb, whose gaps reach 2.2 eV, it fell short of all 14 measured coefficients, typically by a third."}, "notes": ["BoltzTraP2 interpolated the bands from 517 k-points that symmetry leaves distinct, and misses further points near the edges by about 1 meV.", "Each mass is that of one parabolic band with as many holes and the same conductivity or Seebeck coefficient.", "While one sign of carrier conducts, the coefficient depends on how the relaxation time changes with energy, and not on its length. The second set of values has scattering in proportion to the density of states, which in doped crystals missed measurements by more, nearly always falling short, and sometimes had the wrong sign.", "The highest power factor is sought among the dopings of 10¹⁷ to 10²¹ per cm³ that give the coefficient the carriers' own sign, and leave the Fermi level within 0.5 eV of the gap.", "Doping only moves the Fermi level in the static crystal's bands, which is crude at 10²¹ per cm³. Phonon drag and polarons are left out, and whether the crystal can be so doped or so heated isn't calculated.", "The remaining notes are on the crystal's structure and ground state.", "The gap in r²SCAN is typically 20 to 30% too narrow, by our tests."], "caution": "Some of these results are doubtful; see the notes after them.", "values": {"net_doping_per_cm3": [1e+18, 1e+19, 1e+20, 1e+21], "seebeck_coefficient_microvolt_per_K": {"300 K": [553, 355, 159, 24], "600 K": [614, 415, 218, 48], "900 K": [649, 450, 252, 69]}, "seebeck_coefficient_with_scattering_by_density_of_states_microvolt_per_K": {"300 K": [536, 340, 153, 20], "600 K": [606, 408, 211, 41], "900 K": [641, 442, 245, 60]}, "seebeck_coefficient_by_axis_microvolt_per_K": {"a": {"300 K": [502, 305, 126, 34], "600 K": [592, 394, 206, 64], "900 K": [646, 449, 256, 91]}, "b": {"300 K": [554, 356, 160, 24], "600 K": [614, 416, 218, 47], "900 K": [649, 450, 252, 69]}, "c": {"300 K": [552, 354, 159, 24], "600 K": [613, 415, 217, 48], "900 K": [648, 450, 252, 69]}}, "conductivity_over_relaxation_time_1e18_per_ohm_m_s": {"300 K": [0.035, 0.35, 3.5, 32], "600 K": [0.035, 0.35, 3.5, 32], "900 K": [0.034, 0.34, 3.4, 32]}, "conductivity_over_relaxation_time_by_axis_1e18_per_ohm_m_s": {"a": {"300 K": [0.0006, 0.0058, 0.045, 0.41], "600 K": [0.00044, 0.0044, 0.041, 0.42], "900 K": [0.00041, 0.0041, 0.04, 0.43]}, "b": {"300 K": [0.052, 0.52, 5.3, 48], "600 K": [0.052, 0.52, 5.2, 48], "900 K": [0.051, 0.51, 5.1, 47]}, "c": {"300 K": [0.053, 0.53, 5.3, 48], "600 K": [0.052, 0.52, 5.2, 48], "900 K": [0.051, 0.51, 5.1, 47]}}, "fermi_level_below_the_valence_band_top_eV": {"300 K": [-0.11, -0.04, 0.03, 0.3], "600 K": [-0.26, -0.14, 0.0, 0.3], "900 K": [-0.42, -0.24, -0.05, 0.29]}, "conductivity_mass_in_electron_masses": {"300 K": [0.8, 0.8, 0.8, 0.87], "600 K": [0.81, 0.81, 0.81, 0.88], "900 K": [0.82, 0.82, 0.83, 0.89]}, "seebeck_mass_in_electron_masses": {"300 K": [1.6, 1.6, 1.4, 0.79], "600 K": [1.3, 1.3, 1.2, 0.8], "900 K": [1.1, 1.1, 1.1, 0.79]}, "highest_power_factor_over_relaxation_time_1e10_W_per_m_K2_s": {"300 K": 8.9, "600 K": 18, "900 K": 26}, "doping_at_that_power_factor_per_cm3": {"300 K": 9e+19, "600 K": 2e+20, "900 K": 3e+20}, "seebeck_coefficient_at_that_power_factor_microvolt_per_K": {"300 K": 165, "600 K": 169, "900 K": 171}, "gap_of_these_bands_eV": 2.49}, "structure": {"cell": {"a": 13.27, "b": 5.95, "c": 5.945}, "sites": [["La", "8d", 0.1612, 0, 0], ["O", "8e", 0.25, 0.2442, 0.25], ["S", "8f", 0, 0.1247, 0.625]], "relaxed_in": "r²SCAN", "starting_structure": "a calculated one from the Materials Project"}, "ground_state": {"method": "r²SCAN", "program": "dft", "energy_above_hull_meV_per_atom": 0, "magnetic_order": "none"}, "notes_on_the_results": {"notes": ["The bands are r²SCAN's, corrected by a fit to HSE06's own levels at 38 k-points. Near the edges the fit misses a point that is left out of it by about 4 meV, on average.", "The bands have a gap of 2.49 eV, against a gap of 1.83 eV in r²SCAN with spin–orbit coupling. HSE06 places f bands only roughly, so these results would be unreliable if the narrow f bands of La lay near a band edge, which this calculation doesn't tell.", "Within 0.3 eV of their top, the valence bands have maxima at the zone-boundary point k = (1, 0, 0) (one valley). Here k is in the reciprocal axes of the conventional cell. Valleys with a barrier of under 15 meV between them count as one.", "The values without an axis are for grains of all orientations side by side. It can conduct under 5% as well along a as it does at best, so the coefficient there is of little use.", "The remaining notes are on the crystal's structure and ground state.", "The crystal's relaxation began in space group Pbcm with 24 atoms in the primitive cell, and ended within 0.03 Å of the higher symmetry of space group Cmce."]}, "run_times": {"this_property": ["r²SCAN+SOC single point with band energies, 9 runs (12 atoms, 36 k-points): from 10 s (bands at 6 k-points) to 45 s (bands at 127 k-points) on 16 vCPUs (AMD EPYC), summing to 4.0 min.", "Gaussian-process model of a hybrid's correction to the bands, 3 runs: 2 s each on 4 vCPUs (AMD EPYC), summing to 6 s.", "HSE06+SOC single point with band energies, 2 runs (12 atoms, 3×3×3 k-mesh, light settings): 1.7 min (bands at 12 k-points) and 1.8 min (bands at 18 k-points) on 16 vCPUs (AMD EPYC).", "BoltzTraP2, band interpolation and Boltzmann transport (12 atoms, 4 bands, 517 irreducible k-points): 5 s on 4 vCPUs (AMD EPYC).", "BoltzTraP2, band interpolation and search for valleys (12 atoms, 4 bands, 517 irreducible k-points): 3 s on 4 vCPUs (AMD EPYC).", "Together these used 2.0 vCPU-hours."]}}